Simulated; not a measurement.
{"formula": "Cs2AgCmBr6", "space_group": "Fm-3m", "property": "relaxed structure and formation energy", "method": {"name": "r²SCAN+rVV10", "program": "dft", "known_error": "On compounds of Pa to Cm in our tests, with or without rVV10, it missed over 50 measured formation enthalpies by 0.07 to 0.08 eV per atom and 147 volumes by 2.2% on average."}, "notes": ["DFT took every step of the relaxation. No distortion of lower symmetry was looked for, except any that an order of spins or orbitals brings, so the crystal may be unstable against one.", "The values with spin–orbit coupling rest on a further run, with no atom moved and the spins started along c. All the others leave it out. With Pa to Cm we haven't tested the coupling's effect on the formation energy against measurement, and it can differ much between functionals and between programs.", "The hull is built from a list of measured and predicted phases of these elements, in the same method. Most of those were relaxed by a learned potential and then loosely by DFT, which in a few left the potential's cell as it was.", "In our tests the cohesive energies of 22 transition metals missed by 0.4 eV per atom on average, and a compound carries its elements' errors in proportion.", "In our tests the cohesive energies of Th to Cm missed by up to 1 eV per atom.", "The density takes Cm's mass number as 247.", "Our list of phases has no other structure of this formula, so none was compared.", "Nearly all the compounds of Cm from which the hull is built are copies of like elements' compounds, so a missing competing phase is likelier than usual.", "Curium has no stable isotope, so this crystal is radioactive.", "Its gap is called direct or indirect in the zone of the magnetic cell, which is twice as large as the crystal's primitive cell and folds its bands.", "The gap of a halide in r²SCAN+rVV10 is typically 25 to 35% too narrow, by our tests.", "With spin–orbit coupling a gap in r²SCAN+rVV10 is usually too narrow, so it needn't be nearer the real one than the gap without.", "r²SCAN+rVV10 can choose the wrong magnetic order, or give one to a crystal that really has none."], "caution": "Some of these results are doubtful; see the notes after them.", "structure": {"cell": {"a": 11.26}, "sites": [["Cs", "8c", 0.25, 0.25, 0.25], ["Ag", "4a", 0, 0, 0], ["Cm", "4b", 0.5, 0.5, 0.5], ["Br", "24e", 0.2491, 0, 0]], "relaxed_in": "r²SCAN+rVV10", "before_relaxation": {"source": "a guess, made by putting other elements into another crystal's structure, with its cell estimated from like compounds, by learned potentials and a fit to DFT's volumes", "space_group": "Fm-3m", "cell": {"a": 11.4}, "sites": [["Cs", "8c", 0.25, 0.25, 0.25], ["Ag", "4a", 0, 0, 0], ["Cm", "4b", 0.5, 0.5, 0.5], ["Br", "24e", 0.2493, 0, 0]]}}, "values": {"formation_energy_eV_per_atom": -1.77, "energy_above_hull_meV_per_atom": 3, "cohesive_energy_eV_per_atom": 3.55, "band_gap_eV": 2.88, "gap_is_direct": true, "least_direct_gap_eV": 2.88, "density_g_per_cm3": 5.12, "volume_Å3_per_atom": 35.69, "magnetic_order": "antiferromagnetic", "kind_of_order_is_decided_in_this_method": false, "net_moment_μB_per_formula_unit": 0.0, "formation_energy_with_spin_orbit_eV_per_atom": -1.759, "band_gap_with_spin_orbit_eV": 2.65, "dimensions_of_bonding": 3, "is_polar": false, "nearest_neighbours_Å": {"Ag–Br": 2.8, "Cm–Br": 2.83, "Cs–Br": 3.98}, "neighbours": {"Cs": "12 Br at 3.98 Å [CsBr₁₂ cuboctahedron]", "Ag": "6 Br at 2.80 Å [AgBr₆ octahedron]", "Cm": "6 Br at 2.83 Å [CmBr₆ octahedron]", "Br": "1 Ag at 2.80 Å, 1 Cm at 2.83 Å and 4 Cs at 3.98 Å"}, "lowest_mixture_of_other_formulas": [{"formula": "Cs2CmBr5", "space_group": "Pnma", "share_of_atoms": 0.8, "formation_energy_eV_per_atom": -2.107, "structure_is_by_analogy": true}, {"formula": "AgBr", "space_group": "Fm-3m", "share_of_atoms": 0.2, "formation_energy_eV_per_atom": -0.436, "structure_is_from": "the Materials Project"}], "energy_above_that_mixture_meV_per_atom": 3}, "notes_on_the_results": {"notes": ["Through its 6 Br, Ag shares corners with 6 Cm. Through its 6 Br, Cm shares corners with 6 Ag. That count leaves out Cs.", "The formation energy is relative to bcc Cs, fcc Ag, antiferromagnetic distorted double hcp Cm and solid Br₂.", "The relaxed crystal is itself among the listed phases, one built by analogy with a form of Cs₂AgCeBr₆.", "The magnetic order is undecided, since the lowest states are too close to rank with confidence. The spins lie 8.0 Å or more apart and hardly couple, so they would be paramagnetic at all but the lowest temperatures."]}, "run_times": {"relaxation_and_ground_state": ["r²SCAN+rVV10 single point, 5 runs (spin-polarised): from 24 s (10 atoms, 16 k-points, light settings) to 46 s (20 atoms, 16 k-points, light settings) on 4 vCPUs (Intel Xeon), summing to 3.0 min.", "r²SCAN+rVV10 relaxation (10 atoms, 3×3×3 k-mesh, spin-polarised, 6 steps): 3.1 min on 4 vCPUs (Intel Xeon).", "r²SCAN+rVV10 relaxation, 3 runs (spin-polarised, 2 steps): from 32 s (10 atoms, 128 k-points) to 65 s (20 atoms, 64 k-points) on 16 vCPUs (Intel Xeon), summing to 2.4 min.", "r²SCAN+rVV10 single point with band energies, 3 runs (20 atoms, spin-polarised): from 34 s (64 k-points, bands at 26 k-points) to 70 s (8 k-points, bands at 10 k-points) on 16 vCPUs, summing to 2.6 min.", "r²SCAN+rVV10+SOC single point with band energies, 2 runs (20 atoms, 8 k-points): 3.9 min (bands at 10 k-points) and 24 min (with a search for the band edges over many further k-points) on 16 vCPUs (Intel Xeon).", "Together these used 9.1 vCPU-hours."]}}